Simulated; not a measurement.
{"formula": "SrCa2As2", "space_group": "P-3m1", "property": "infrared spectrum", "method": {"name": "r²SCAN+rVV10, from the harmonic vibrations at Γ and the Born charges, with the response to a field in r²SCAN", "program": "our DFT code", "known_error": "In our tests of r²SCAN on 200 measured infrared and Raman lines of 41 crystals, half of the frequencies were within 1.6% and nine in ten within 7%, soft ones worst, but no intensity was compared with a measurement."}, "notes": ["By symmetry, the optical modes are 2A1g + 2Eg, seen in Raman spectra alone; and 2A2u + 2Eu, seen in infrared spectra alone.", "Only a few kinds of bond are examined in naming a mode's motion, so it may also stretch others.", "The lines are at their harmonic, transverse frequencies. Stability away from Γ wasn't calculated. Intensities are areas, averaged over directions and for a mole of the formula as it's written. A relative one has the largest as 100, and is null where symmetry forbids the line. Brackets give the direction of the field that is absorbed. Only the main shares of the kinetic energy are given.", "The remaining notes are on the crystal's structure and ground state.", "The gap in r²SCAN+rVV10 is typically 20 to 30% too narrow, by our tests."], "structure": {"cell": {"a": 4.798, "c": 7.574}, "sites": [["Sr", "1a", 0, 0, 0], ["Ca", "2d", "1/3", "2/3", 0.3532], ["As", "2d", "1/3", "2/3", 0.7575]], "relaxed_in": "r²SCAN+rVV10", "starting_structure": "a calculated one from the Alexandria database"}, "values": {"infrared_active_lines": 4, "strongest_line_cm-1": 212, "its_intensity_km_per_mol": 704, "total_intensity_km_per_mol": 1343, "highest_polar_longitudinal_frequency_cm-1": 255, "lines": [{"frequency_cm-1": 100, "symmetry": "Eg", "relative_intensity": null, "raman_active": true, "kinetic_energy": "As 77%, Ca 23%"}, {"frequency_cm-1": 102, "symmetry": "Eu (⊥ c)", "relative_intensity": 26, "raman_active": false, "kinetic_energy": "Sr 72%, As 19%"}, {"frequency_cm-1": 127, "symmetry": "A2u (∥ c)", "relative_intensity": 44, "raman_active": false, "kinetic_energy": "Sr 50%, As 46%"}, {"frequency_cm-1": 141, "symmetry": "A1g", "relative_intensity": null, "raman_active": true, "kinetic_energy": "As 97%"}, {"frequency_cm-1": 181, "symmetry": "A2u (∥ c)", "relative_intensity": 21, "raman_active": false, "kinetic_energy": "Ca 71%, Sr 22%", "motion": "stretches Ca–As"}, {"frequency_cm-1": 186, "symmetry": "A1g", "relative_intensity": null, "raman_active": true, "kinetic_energy": "Ca 97%"}, {"frequency_cm-1": 212, "symmetry": "Eu (⊥ c)", "relative_intensity": 100, "raman_active": false, "kinetic_energy": "Ca 66%, As 34%", "motion": "stretches Ca–As"}, {"frequency_cm-1": 222, "symmetry": "Eg", "relative_intensity": null, "raman_active": true, "kinetic_energy": "Ca 77%, As 23%", "motion": "stretches Ca–As"}]}, "ground_state": {"method": "r²SCAN+rVV10", "program": "our DFT code", "energy_above_hull_meV_per_atom": 0, "magnetic_order": "none"}, "repeats": [{"of": "the infrared spectrum", "report": ["Where the record gives no value, any figure that this repeat has for it isn't a value either.", "The force constants were calculated again, by displacements in VASP with r²SCAN+rVV10, on the first calculation's structure, with no atom relaxed again. The highest mode lies at 222 cm⁻¹. The line at 212 cm⁻¹ moves to 211. The strengths rest on Born charges from finite fields in VASP with r²SCAN+rVV10. The strongest line, at 211 cm⁻¹ and of symmetry Eu, has 695 km/mol for each formula unit. All the infrared modes together have 1330, or 8.81 km/mol for each Å³. The strongest has 52% of the whole spectrum's strength."]}], "notes_on_the_results": {"notes": ["The Born charges, as means over directions and each element's atoms, are 2.26 for Sr, 1.83 for Ca and −2.96 for As."]}, "run_times": {"this_property": ["Our DFT code, r²SCAN+rVV10 finite-difference Γ-point phonons with their ground state (5 atoms, 144 k-points): 13 s on 16 vCPUs (AMD EPYC).", "Our DFT code, r²SCAN DFPT permittivity and Born charges with their ground state (5 atoms, 144 k-points, further k-points of its own for the field's response): 34 s on 4 vCPUs (AMD EPYC).", "Together these used 5.7 vCPU-minutes."]}}